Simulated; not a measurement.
{"formula": "NiAuZn3", "space_group": "P2_1/m", "property": "orbital make-up of the electronic states", "method": {"name": "r²SCAN, with Löwdin's projections of the states", "program": "our DFT code", "known_error": "In our tests on 61 crystals, our DFT code and VASP agreed within 0.05 eV on a centre and 1 point on a share nine times in ten, but another choice of orbitals often changes a share by 10 to 60% of itself, and typically moves a centre by 0.1 eV, or by 0.3 for an early metal's d and 0.7 for a metal's p."}, "notes": ["Our DFT code projects the states on free atoms' orbitals, made orthogonal by Löwdin's method, and our own script averages over energy, so counts and shares are approximate.", "A shell's centre is the mean energy of the middle 80% of its filled states, over all its element's atoms, and its marks are the means around their 10% and 90% points. Its count includes its share of the bonds, so a formally empty shell has one too.", "In our tests against measurement (in arXiv:1505.05245 and arXiv:2007.11150), r²SCAN put the d states of Zn and Cd 1.6 to 3.2 eV too high.", "Energies are from the Fermi level, and states are counted down to −12 eV, or −17 for Zn 3d. A shell may have gaps between its marks, so its centre is a mean and needn't be a level. Weight in a distant band can pull a mark far out, and the centre too.", "Densities of states are of both spins, and are converged to about 5%, except beside narrow peaks and in dips. Those at the Fermi level are averaged over about 0.1 eV, so beside a steep edge they take in its tail.", "These states are calculated without spin–orbit coupling, which would split Au 5d."], "caution": "Some of these results are doubtful; see the notes after them.", "values": {"filled_shells": {"Ni 3d": {"electrons_per_atom": 9.1, "centre_eV": -1.54, "lower_mark_eV": -2.9, "upper_mark_eV": -0.9}, "Au 5d": {"electrons_per_atom": 9.8, "centre_eV": -5.21, "lower_mark_eV": -7.3, "upper_mark_eV": -3.5}, "Zn 3d": {"electrons_per_atom": 10.0, "centre_eV": -7.71, "lower_mark_eV": -8.3, "upper_mark_eV": -6.9}}, "states_at_the_fermi_level_per_eV_per_atom": 0.28, "mean_states_per_eV_per_atom_in_ranges_from_the_fermi_level": {"−1.5 to 0 eV": 0.88, "−0.3 to 0 eV": 0.31, "0 to 0.3 eV": 0.26, "0 to 1.5 eV": 0.25}, "shares_at_the_fermi_level_percent": {"Ni 3d": 30, "Au 5d": 4, "Zn 3d": 1, "the rest": 64}, "states_at_the_fermi_level_per_eV_per_atom_of_its_element": {"Ni 3d": 0.43, "Au 5d": 0.059, "Zn 3d": 0.007}}, "structure": {"cell": {"a": 5.959, "b": 3.708, "c": 6.24, "beta": 93.87}, "sites": [["Ni", "2e", 0.237, 0.25, 0.2781], ["Au", "2e", 0.6685, 0.25, 0.0573], ["Zn", "2e", 0.0339, 0.25, 0.8465], ["Zn", "2e", 0.4693, 0.25, 0.6499], ["Zn", "2e", 0.8518, 0.25, 0.459]], "relaxed_in": "r²SCAN", "starting_structure": "a calculated one from the Alexandria database"}, "ground_state": {"method": "r²SCAN", "program": "our DFT code", "energy_above_hull_meV_per_atom": 60, "magnetic_order": "none"}, "notes_on_the_results": {"notes": ["Within 1.5 eV of the Fermi level the density of states, per eV and atom and averaged over about 0.1 eV, is highest (2.32) at −1.40 eV. It stays above half of that from −1.78 to −1.12 eV, which reaches beyond those 1.5 eV. Within 1.5 eV of the Fermi level it is lowest (0.22) at the upper end of that range.", "The rest of the states lies in shells that aren't named, such as most elements' outer s, or in no orbital, as between the atoms. At the Fermi level it is so large that the named shells are a poor description. Most metals' empty p shells aren't projected on, so their neighbours' counts and shares take in part of that weight."]}, "run_times": {"this_property": ["Our DFT code, r²SCAN single point with density of states (10 atoms, 360 k-points, 2,178-point k-mesh for the density of states): 56 s on 16 vCPUs (Intel Xeon)."]}}